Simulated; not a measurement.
{"formula": "LaOs4Sb12", "space_group": "Im-3", "property": "Mössbauer parameters", "of": {"nucleus": "189Os"}, "method": {"name": "r²SCAN", "program": "dft", "known_error": "These runs use's own PAW data, which differ from the ground state's."}, "notes": ["The parameters are for atoms at rest. Velocities are for the γ ray of 36.2 keV. The coupling is eQVzz, for the ground level's tabulated quadrupole moment Q of +860 mb (Stone, IAEA, INDC(NDS)-0833, 2021).", "The isomer shift is against a source of ¹⁸⁹Ir, from the density at the nucleus by a straight line that is fitted to the measured shifts of 5 sites. So few sites, none of them in an alloy, make the known error itself unsure, and three of them are complex ions, which we calculated in salts of our own choice. We haven't compared this nucleus's calculated couplings with measured ones.", "Spin–orbit coupling is left out, which can move the gradients at and beside Os and Sb. In our tests it moved some heavy elements' by next to nothing, and Bi's in Bi₂Se₃ by over half."], "structure": {"cell": {"a": 9.367}, "sites": [["La", "2a", 0, 0, 0], ["Os", "8c", 0.25, 0.25, 0.25], ["Sb", "24g", 0, 0.1571, 0.3404]], "relaxed_in": "r²SCAN", "starting_structure": "a calculated one from the Materials Project"}, "values": {"sites": {"Os": {"isomer_shift_mm_per_s": 0.77, "quadrupole_coupling_mm_per_s": 9.09, "Vzz_1e21_V_per_m2": 12.8, "asymmetry": 0, "Vzz_axis": "along ⟨111⟩"}}}, "ground_state": {"method": "r²SCAN", "program": "dft", "energy_above_hull_meV_per_atom": 0, "magnetic_order": "none"}, "notes_on_the_results": {"notes": ["By Löwdin's projections in the DFT code, Os's d orbitals hold 7.36 electrons, and dxy + dx²−y² − (dxz + dyz)/2 − dz² is +0.07, with z along the axis of Vzz. These counts move charge from anions to cations, so they compare only between sites with like neighbours, and to about 0.03 electron. A positive imbalance makes Vzz more positive, but uneven p orbitals, which aren't counted, often outweigh it.", "The remaining notes are on the crystal's structure and ground state.", "The ground state's Fermi level lies about 0.5 eV below a gap of about 0.7 eV, with 1 hole between them for every 17 atoms."]}, "run_times": {"this_property": ["r²SCAN single point with electric field gradients (17 atoms, 8×8×8 k-mesh): 1.8 min on 4 vCPUs (Intel Xeon).", "r²SCAN single point with electric field gradients on a coarser k-mesh as a check (17 atoms, 6×6×6 k-mesh): 82 s on 4 vCPUs (Intel Xeon).", "r²SCAN single point (17 atoms, 6×6×6 k-mesh): 25 s on 4 vCPUs (AMD EPYC).", "Together these used 14 vCPU-minutes."]}}